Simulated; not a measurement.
{"formula": "Zn2GeSiP4", "space_group": "I-4", "property": "point defect", "of": {"defect": "Zn vacancy", "site": ["Zn", "2c", 0, 0.5, 0.25]}, "method": {"name": "r²SCAN supercell at one k-point, searched from several starting structures in PBEsol, corrected for its size, and set against HSE06's band edges", "program": "VASP 6.6.1, with our DFT code for the band edges and the permittivity, and pydefect 0.10.1 for the correction"}, "notes": ["At a charge of 0 or above, the vacancy's holes can bond the anions around it in many ways. So further starting structures brought those anions together, or moved one towards the empty site. The most promising new structures, if any, were also relaxed in r²SCAN, and count where it finds them clearly lower. A still lower one isn't ruled out.", "The remaining notes are on the crystal's structure and ground state.", "The gap in r²SCAN is typically 20 to 30% too narrow, by our tests."], "caution": "Some of these results are doubtful; see the notes after them.", "structure": {"cell": {"a": 5.413, "c": 10.595}, "sites": [["Zn", "2a", 0, 0, 0], ["Zn", "2c", 0, 0.5, 0.25], ["Ge", "2b", 0, 0, 0.5], ["Si", "2d", 0, 0.5, 0.75], ["P", "8g", 0.2395, 0.2563, 0.6277]], "relaxed_in": "r²SCAN", "starting_structure": "a calculated one from the Open Quantum Materials Database"}, "values": {"host_band_gap_eV": 1.89, "stable_charges": [2, -2], "further_charges_may_be_stable": true, "transition_levels": [{"charges": "+2/-2", "above_valence_band_eV": 0.44, "below_conduction_band_eV": 1.45}], "formation_energy_with_fermi_level_at_valence_band_top_eV": {"+2": 1.83, "+1": 2.35, "0": 3.35, "-2": 3.58}, "formation_energy_with_fermi_level_in_mid_gap_eV": 1.69, "growth_for_these_energies": {"favours_the_defect": "most", "chemical_potentials_from_elements_at_0_K_eV": {"Zn": -1.11}, "in_equilibrium_with": ["elemental P", "solid ZnGeP₂ from the Materials Project", "solid GeP from the Materials Project"]}, "opposite_growth": {"chemical_potentials_from_elements_at_0_K_eV": {"Zn": -0.11}, "in_equilibrium_with": ["elemental Ge", "solid ZnGeP₂ from the Materials Project", "solid Zn₃P₂ from the Materials Project"], "adds_to_formation_energy_eV": 1.0}, "capture_of_a_carrier": {"charge_before": 2, "captures": "electron", "zero_phonon_line_eV": 1.37, "relaxation_energy_eV": 0.21, "mean_phonon_energy_meV": 33, "huang_rhys_factor": 6.4, "classical_barrier_to_nonradiative_capture_eV": 1.56, "emission_peak_if_radiative_eV": 1.15, "emission_width_at_300_K_eV": 0.26}}, "ground_state": {"method": "r²SCAN", "program": "our DFT code", "energy_above_hull_meV_per_atom": 0, "magnetic_order": "none"}, "notes_on_the_results": {"notes": ["Charges from +2 to −2 were calculated, in a supercell of 48 atoms whose images lie 10.1 Å apart. There, at one mean-value k-point, away from Γ, VASP relaxed 17 defect structures with PBEsol, and then, with r²SCAN, the best at each charge that the defect held. A relaxation stops, often at its first step in the second functional, once it is predicted to gain under 4 meV more in the first or 8 meV in the second, and that gain is counted. One that runs out of steps may have up to 50 meV left. The size correction (after Kumagai and Oba) uses a static permittivity of 11.7 to 11.9 by axis. Of two sites it is on the one that is lowest at a charge of −2, by 0.02 eV in PBEsol. Its other charges were started only there, and on another site its levels may differ.", "Aligned by the mean electrostatic potential, HSE06's valence-band top lies 0.30 eV below r²SCAN's, and its conduction-band bottom 0.17 eV above r²SCAN's, whose gap is 1.41 eV with the supercell's settings. Unless it is said below, a deep level stays put while those edges move, so its depth changes by that edge's shift.", "The level (+2/−2) takes more than one electron at once (negative U), and there the charge +1 lies 0.08 eV higher, 0 lies 0.65 eV higher and −1 lies 0.29 eV higher by a hydrogen-like estimate.", "At a charge of −2, its 4 nearest P (at first 2.36 Å away) move about 0.15 Å inwards. At a charge of +2, one P atom nearby moves 2.4 Å, into the empty site, and then has 3 P at 2.25 to 2.30 Å.", "At a charge of +2 the defect can capture an electron from the conduction-band bottom, which frees 1.37 eV. The atoms then move, by 1.6 amu^½ Å in mass-weighted distance, and give 0.21 eV to phonons, so the emission peaks at 1.15 eV. By the forces that set off that motion, the phonons' mean energy is 33 meV, and so the Huang–Rhys factor is 6.4. That makes the band 0.20 eV wide at half its height in the cold, and 0.26 eV at 300 K. The two states' parabolas cross 1.6 eV up, which is the classical barrier to capture without light. Any error in HSE06's gap passes into these energies. This capture is at the level (+2/+1), 0.52 eV above the valence-band top and 1.37 eV below the conduction-band bottom. That isn't among the levels above, since the state at a charge of +1 misses being stable by 0.08 eV where it comes nearest. In that state, with one unpaired electron and 37% of the atoms' spin on one Si, one P atom nearby moves 2.4 Å, into the empty site, and then has 3 P at 2.25 to 2.31 Å. Stiff modes rule the phonons' mean energy, so the Huang–Rhys factor is a lower bound. In our tests in GaN, this method's emission peaks were 0.15 to 0.9 eV too low.", "With the Fermi level at the valence-band top, Ge on Zn's site and a distant vacancy of Ge together cost 1.3 eV less, so there this vacancy may turn into such a pair.", "With the Fermi level less than 0.10 eV below the conduction-band bottom its energy is below zero, so it would form until it had pushed the Fermi level back.", "At a charge of +2 it has in effect become P on Zn's site beside a vacancy of P. No barrier to that change was calculated, so a plain vacancy may persist, with other levels. Only the nearest neighbours are listed, so longer bonds may be left out."], "on_the_method": {"known_error": "This sort of defect wasn't checked systematically, but donors' levels deeper than 0.1 eV were 0.4 eV from measured ones on average, and anion vacancies' 0.6 eV; formation energies were 0.5 eV off for Schottky and Frenkel pairs, nearly all in halides, and a like calculation of neutral oxygen vacancies was 0.8 eV off."}}, "run_times": {"this_property": ["Our DFT code, r²SCAN single point (8 atoms, 75 k-points): 7 s on 4 vCPUs (AMD EPYC).", "Our DFT code, HSE06 single point with band energies, 2 runs (8 atoms, 5×5×5 k-mesh): 62 s (bands at 1 k-point) and 91 s (bands at 3 k-points) on 16 vCPUs (AMD EPYC).", "Our DFT code, r²SCAN single point with band energies (8 atoms, 128 k-points, bands at 4 k-points): 10 s on 4 vCPUs (AMD EPYC).", "Our DFT code, r²SCAN DFPT Γ-point phonons, permittivity and Born charges with their ground state (8 atoms, 5×5×5 k-mesh, further k-points of its own for the field's response): 27 s on 16 vCPUs (AMD EPYC).", "pydefect, finite-size charge corrections, 16 runs: 2 to 3 s each on 4 vCPUs (Intel Xeon), summing to 34 s.", "Its runs, timed or not, include those on the perfect crystal, and any on an element, but not those behind its hull of competing phases."]}}